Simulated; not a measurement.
{"reaction": "[Ru(HO₂)(OH)₃(H₂O)₂] + H₂O₂ ⇌ [Ru(HO₂)₂(OH)₂(H₂O)₂] + H₂O", "what": "Exchange of hydroxide, oxide or water for H₂O₂, to give Ru(IV) with 2 × peroxide, at a net charge of 0", "ligand": {"name": "peroxide", "as_a_neutral_molecule": "H₂O₂", "SMILES_without_its_movable_protons,_and_with_its_donors_numbered": "[O-:1][O-:2]"}, "about": "An equilibrium in water at 25 °C and infinite dilution, of the sort that decides what wet etches, cleans and polishes dissolve and keep in solution. A complex here has one central atom, and is given in its lowest form found, with whatever number of bound waters that has. Ions and ligands are crossed to fill series, so many of these species would really precipitate, polymerise or react further, or form too slowly to be seen, and none of that is considered.", "series": ["Exchange of hydroxide, oxide or water for H₂O₂, to give M(IV) with 2 × peroxide, at a net charge of 0", "Exchange of hydroxide, oxide or water for L, with a charge of 0, to give Ru(IV) with 2 × L, at a net charge of 0", "Exchange of hydroxide, oxide or water for H₂O₂, to give Ru(IV) with n × peroxide, at a net charge of 0", "Exchange of hydroxide, oxide or water for H₂O₂, to give Ru(IV) with 2 × peroxide, at a net charge of q"], "method": {"solvent": "There are two models of the water, both inside a continuum. The fuller one gives each solute 12 explicit outer waters, beyond any that are bound to its centre. The other has no outer waters. The continuum has no hydrogen bonds, and hydrates small or highly charged ions too weakly, so without outer waters a reaction that neutralises charge is often too favourable by many powers of ten.", "structures": "The learned potential OrbMol-v2, with a cheap continuum and corrections from DFT, searched the number of bound waters, the donors, the protons' places, the shape and the conformation. The lowest forms were then relaxed in B3LYP-D4 by PySCF, in C-PCM water with SMD's radii, with def2-SVP on H to F, def2-TZVP on heavier atoms (less the main groups' f functions), and diffuse functions on N, chalcogens and halogens. They were ranked by their free energy in ωB97M-V, the main method, less 8 kJ/mol for each bound water, which is our estimate of its gain from outer waters. The lowest was given outer waters, as were any close second and any likely form with one or two more bound waters, which may last only among outer ones. The lowest of those was then taken, by that method and the potential's vibrations, or by DFT's own where those were in doubt. It's used in every method. The model with no outer waters uses the form from which that cluster was begun, which needn't be its own lowest. Except under its clusters, a species is described below as it is with no outer waters.", "outer_waters": "The learned potential searched about 250 arrangements of the outer waters on that form, and B3LYP-D4 relaxed the whole of the likeliest cluster in which the solute keeps its protons and ligands. Its vibrations are from one-sided differences of DFT's forces, less the potential's estimate of their anharmonic error. A solute X has the chemical potential of X(H₂O)₁₂, less that of (H₂O)₁₂ at a twelfth of the liquid's concentration. One minimum so stands for the liquid's many arrangements. Bound waters may come off as it relaxes, which leaves more than 12 outer ones, and those further ones are subtracted at water's own chemical potential. The solute's conformation isn't searched again among the waters, so it may keep an inner hydrogen bond that they would really open. A free ligand, or an ion with only water's ligands, usually has the mean of two or three independent searches. Any CCSD(T) value with outer waters is ωB97M-V's, plus what CCSD(T) changes in the reaction without them, in which each proton is for this counted as H₃O⁺ less H₂O. There is none if a species has another form among the waters.", "free_energies": "All methods share the terms for nuclear motion: a rigid rotor with B3LYP-D4's unscaled harmonic vibrations, from differences of its forces, with Grimme's free-rotor entropy for modes under about 100 cm⁻¹. Small imaginary wavenumbers, which waters' nearly free turns often give, count as real. The terms include the spin's multiplicity and the symmetry number, which for a complex and its clusters is that of its donors on the nearest ideal polyhedron, halved if it's chiral and its ligand isn't. A linear complex has the whole molecule's, if that is larger. Other forms, conformers and orbital degeneracy aren't counted. Solutes are at 1 mol/L, and water is the pure liquid.", "energies": "Final energies are single points by PySCF, in the def2-TZVPD basis with density fitting, in SMD's continuum of water at 25 °C, with SMD18's radii for Br and I and at least 2 Å for each metal. Elements past Kr have def2's scalar-relativistic core potentials, and there is no other relativity, no spin–orbit coupling and no counterpoise correction. The second continuum is C-PCM, with 1.2 times the van der Waals radii (1.32 Å for H, and at least 2.4 Å for metals) and no surface tensions. The values in a vacuum are on the same structures. There most ions with two or more negative charges don't bind their last electrons, which only the basis holds in. Open shells are unrestricted. Several fillings of the centre's open shell were tried where its levels lie close.", "water": "With outer waters, a water molecule's chemical potential is the step from (H₂O)₁₂ to (H₂O)₁₃, by the means of about 16 searches of each. Without them, it's that of one molecule in the continuum, at 55.34 mol/L.", "properties": "Charges, spins and Wiberg's bond orders are of ωB97M-V's orbitals in SMD, in intrinsic atomic orbitals that are built on the free atoms' Hartree–Fock orbitals. The frontier levels are that calculation's too, where the lowest empty one is often a diffuse state, and the dipole is about the centre of mass.", "tests": "Of 464 species that were searched again with twice the starts, 13 came out over 14 kJ/mol lower with outer waters, which is 2.5 powers of ten in a constant, and 13 as much higher. The largest fall was 25 kJ/mol. Of 925 searches of outer waters on ions that had several, 1 ended over 25 kJ/mol above their middle one, or the lower of two. Such a stray is left out, but wouldn't be noticed in a complex with a ligand, which nearly always has only one. In 189 reactions with no outer waters, ωB97M-V/def2-QZVPPD was 2.9 kJ/mol from the main method on average (4.2% of their free energies' mean size). In 189 reactions with no outer waters, ωB97M-V by Psi4 was 0.9 kJ/mol from the main method on average (1.3% of their free energies' mean size).", "runs": "The runs below include those on rival forms, whose warnings needn't apply to the forms that are used."}, "results": [{"model": "with 12 outer waters", "equation": "[Ru(HO₂)(OH)₃(H₂O)₂] + H₂O₂ ⇌ [Ru(HO₂)₂(OH)₂(H₂O)₂] + H₂O", "known_error": "We found too few measured constants of this sort to check it. As a rough guide, this is the check of our binding constants. Against 553 binding constants that were measured, or follow from measured constants, ωB97M-V's values with 12 outer waters were 2.5 powers of ten off on average (50% of their mean size), with a mean error of +1.8.", "scatter": "Independent searches of one solute's outer waters scatter by about 6 kJ/mol, which here is a standard deviation of about 1.5 in the value.", "log₁₀ K of exchange": {"ωB97M-V": 5.8, "PBE0-D3(BJ)": 6.6, "r²SCAN-D4": 7.9}, "agreement": "The 3 methods agree in sign, and span 2.1, or 36% of ωB97M-V's value. They share the structures and the model of the water, whose errors aren't in that spread."}, {"model": "with no outer waters", "equation": "[Ru(HO₂)(OH)₃(H₂O)₂] + H₂O₂ ⇌ [Ru(HO₂)₂(OH)₂(H₂O)₂] + H₂O", "known_error": "We found too few measured constants of this sort to check it. As a rough guide, this is the check of our binding constants. Against 553 binding constants that were measured, or follow from measured constants, ωB97M-V's values with no outer waters were 9.3 powers of ten off on average (185% of their mean size), with a mean error of +9.3.", "log₁₀ K of exchange": {"ωB97M-V": 2.9, "PBE0-D3(BJ)": 3.6, "r²SCAN-D4": 5.5, "LC-ωPBE-D3(BJ)": 2.6}, "agreement": "The 4 methods agree in sign, and span 2.9, or 100% of ωB97M-V's value. They share the structures and the model of the water, whose errors aren't in that spread.", "in_another_continuum": {"ωB97M-V in C-PCM": 3.2}}], "free_energy's_parts_kJ_per_mol": {"ωB97M-V energy in a vacuum": -19.6, "ωB97M-V SMD solvation": -13.9, "B3LYP-D4 nuclear motion, with spin and symmetry": 17.0, "total with no outer waters": -16.4, "ωB97M-V change to the model with outer waters": -16.5, "total with 12 outer waters": -33.0}, "species": [{"species": "[Ru(HO₂)(OH)₃(H₂O)₂]", "spin": "triplet", "spins_tried": ["triplet", "singlet"], "ωB97M-V_⟨S²⟩": 2.01, "coordination_number": 6, "shape": "octahedral", "opposite_each_other": ["H₂O and O of HO₂", "H₂O and OH", "OH and OH"], "bonds_to_the_centre": [{"donor": "O of HO₂", "B3LYP-D4_lengths_Å": [1.92], "ωB97M-V_bond_orders": [0.7]}, {"donor": "OH", "B3LYP-D4_lengths_Å": [1.938, 1.948, 1.949], "ωB97M-V_bond_orders": [0.7, 0.63, 0.65]}, {"donor": "H₂O", "B3LYP-D4_lengths_Å": [2.163, 2.167], "ωB97M-V_bond_orders": [0.24, 0.24]}], "ωB97M-V_charges_e": {"Ru": 1.63, "HO₂": -0.45, "OH, on average": -0.5, "H₂O, on average": 0.16}, "ωB97M-V_spin_on_the_centre": 1.6, "the_ligands'_movable_protons_are_on": {"O": 1}, "most_positive_proton": {"on": "O", "ωB97M-V_charge_e": 0.442, "B3LYP-D4_bond_length_Å": 0.973}, "ωB97M-V_levels_eV": {"highest filled": -9.569, "lowest empty": -0.766}, "ωB97M-V_dipole_D": 8.62, "ωB97M-V_SMD_solvation_energy_kJ_per_mol": -163.9, "B3LYP-D4_zero_point_energy_kJ_per_mol": 281.4, "symmetry_number": 1, "searched": {"relaxations by the learned potential": 264, "constitutions ranked by DFT": 47, "forms that DFT began to relax": 12}, "other_forms": [{"form": "[Ru(HO₂)(OH)₃(H₂O)]", "spin": "singlet", "shape": "trigonal bipyramidal", "donors": {"O of HO₂": 1, "OH": 3, "H₂O": 1}, "the_ligands'_movable_protons_are_on": {"O": 1}, "free_energy_above_it_with_no_outer_waters_kJ_per_mol": {"ωB97M-V": -1.6, "PBE0-D3(BJ)": -2.2, "r²SCAN-D4": 5.8, "LC-ωPBE-D3(BJ)": 6.6}}, {"form": "[Ru(HO₂)(OH)₃(H₂O)₂]", "spin": "singlet", "shape": "octahedral", "donors": {"O of HO₂": 1, "H₂O": 2, "OH": 3}, "the_ligands'_movable_protons_are_on": {"O": 1}, "free_energy_above_it_with_no_outer_waters_kJ_per_mol": {"ωB97M-V": 15.5, "PBE0-D3(BJ)": 18.7, "r²SCAN-D4": 14.3, "LC-ωPBE-D3(BJ)": 28.6}}], "forms_compared_with_outer_waters": {"about": "Each is from its own search, and as DFT left it. Their free energies are by ωB97M-V and the learned potential's vibrations, and are unsure by about 10 kJ/mol. ", "forms": [{"form": "[Ru(HO₂)(OH)₃(H₂O)₂]", "spin": "triplet", "shape": "octahedral", "donors": {"O of HO₂": 1, "OH": 3, "H₂O": 2}, "the_ligands'_movable_protons_are_on": {"O": 1}, "free_energy_kJ_per_mol": 0}, {"form": "[Ru(HO₂)(OH)₃(H₂O)]", "spin": "singlet", "shape": "trigonal bipyramidal", "donors": {"O of HO₂": 1, "OH": 3, "H₂O": 1}, "the_ligands'_movable_protons_are_on": {"O": 1}, "free_energy_kJ_per_mol": 21}]}, "its_clusters_with_outer_waters": [{"hydrogen_bonds_given_to_the_outer_waters": 6, "hydrogen_bonds_taken_from_them": 6, "ωB97M-V_charge_on_them_e": 0.08, "B3LYP-D4_bonds_to_the_centre_Å": {"O of HO₂": [1.917], "OH": [1.941, 1.957, 2.001], "H₂O": [2.091, 2.12]}, "ωB97M-V_chemical_potential_less_that_with_no_outer_waters_kJ_per_mol": -17.8}]}, {"species": "H₂O₂", "spin": "singlet", "the_ligands'_movable_protons_are_on": {"O": 2}, "most_positive_proton": {"on": "O", "ωB97M-V_charge_e": 0.427, "B3LYP-D4_bond_length_Å": 0.975}, "ωB97M-V_most_negative_donor's_charge_e": -0.43, "ωB97M-V_levels_eV": {"highest filled": -11.226, "lowest empty": 1.436}, "ωB97M-V_dipole_D": 2.77, "ωB97M-V_SMD_solvation_energy_kJ_per_mol": -37.8, "B3LYP-D4_zero_point_energy_kJ_per_mol": 68.7, "symmetry_number": 2, "searched": {"relaxations by the learned potential": 88, "constitutions ranked by DFT": 1, "forms that DFT began to relax": 1}, "its_clusters_with_outer_waters": [{"hydrogen_bonds_given_to_the_outer_waters": 2, "hydrogen_bonds_taken_from_them": 3, "ωB97M-V_charge_on_them_e": 0.06, "ωB97M-V_chemical_potential_less_that_with_no_outer_waters_kJ_per_mol": 17.4}, {"hydrogen_bonds_given_to_the_outer_waters": 2, "hydrogen_bonds_taken_from_them": 3, "ωB97M-V_charge_on_them_e": 0.05, "ωB97M-V_chemical_potential_less_that_with_no_outer_waters_kJ_per_mol": 14.0}, {"hydrogen_bonds_given_to_the_outer_waters": 2, "hydrogen_bonds_taken_from_them": 3, "ωB97M-V_charge_on_them_e": 0.04, "ωB97M-V_chemical_potential_less_that_with_no_outer_waters_kJ_per_mol": 11.1}]}, {"species": "[Ru(HO₂)₂(OH)₂(H₂O)₂]", "spin": "triplet", "spins_tried": ["triplet", "singlet"], "ωB97M-V_⟨S²⟩": 2.01, "coordination_number": 6, "shape": "octahedral", "opposite_each_other": ["H₂O and O of HO₂", "H₂O and O of HO₂", "OH and OH"], "bonds_to_the_centre": [{"donor": "O of HO₂", "B3LYP-D4_lengths_Å": [1.925, 1.929], "ωB97M-V_bond_orders": [0.7, 0.69]}, {"donor": "OH", "B3LYP-D4_lengths_Å": [1.944, 1.947], "ωB97M-V_bond_orders": [0.65, 0.65]}, {"donor": "H₂O", "B3LYP-D4_lengths_Å": [2.161, 2.166], "ωB97M-V_bond_orders": [0.25, 0.24]}], "ωB97M-V_charges_e": {"Ru": 1.6, "HO₂, on average": -0.44, "OH, on average": -0.51, "H₂O, on average": 0.15}, "ωB97M-V_spin_on_the_centre": 1.57, "the_ligands'_movable_protons_are_on": {"O": 2}, "most_positive_proton": {"on": "O", "ωB97M-V_charge_e": 0.439, "B3LYP-D4_bond_length_Å": 0.973}, "ωB97M-V_levels_eV": {"highest filled": -9.54, "lowest empty": -0.853}, "ωB97M-V_dipole_D": 11.7, "ωB97M-V_SMD_solvation_energy_kJ_per_mol": -184.7, "B3LYP-D4_zero_point_energy_kJ_per_mol": 293.1, "symmetry_number": 2, "searched": {"relaxations by the learned potential": 352, "constitutions ranked by DFT": 64, "forms that DFT began to relax": 18}, "other_forms": [{"form": "[Ru(HO₂)₂(OH)₂(H₂O)₂]", "spin": "singlet", "shape": "octahedral", "donors": {"O of HO₂": 2, "OH": 2, "H₂O": 2}, "the_ligands'_movable_protons_are_on": {"O": 2}, "free_energy_above_it_with_no_outer_waters_kJ_per_mol": {"ωB97M-V": 8.9, "PBE0-D3(BJ)": 10.1, "r²SCAN-D4": 0.5, "LC-ωPBE-D3(BJ)": 21.9}}, {"form": "[Ru(HO₂)(O₂)(OH)(H₂O)₂]", "spin": "singlet", "shape": "trigonal bipyramidal", "donors": {"O of HO₂": 1, "O of O₂": 1, "H₂O": 2, "OH": 1}, "the_ligands'_movable_protons_are_on": {"O": 1}, "free_energy_above_it_with_no_outer_waters_kJ_per_mol": {"ωB97M-V": 19.5, "PBE0-D3(BJ)": 7.7, "r²SCAN-D4": 10.5, "LC-ωPBE-D3(BJ)": 26.2}}], "B3LYP-D4_harmonic_wavenumbers_cm⁻¹": "55 79 107 129 143 161 178 197 206 219 235 245 257 267 287 317 323 333 344 368 396 534 543 550 622 644 650 761 765 829 869 893 999 1319 1319 1550 1568 3618 3632 3702 3704 3763 3768 3774 3780", "B3LYP-D4_atoms_Å": "Ru 0.000 0.000 0.000; O -1.456 1.243 -0.233; O -2.731 0.716 0.193; O 1.081 1.407 -0.747; O 2.456 1.019 -0.962; O -0.403 -0.803 -1.724; O 1.672 -1.374 0.089; O 0.459 0.596 1.796; O -1.293 -1.500 0.866; H -3.163 0.498 -0.654; H 2.489 0.889 -1.928; H -0.040 -1.701 -1.794; H 2.441 -0.834 -0.185; H 1.868 -1.697 0.985; H 0.050 0.073 2.505; H -1.032 -1.854 1.733; H -2.157 -1.058 0.985", "forms_compared_with_outer_waters": {"about": "Each is from its own search, and as DFT left it. Their free energies are by ωB97M-V and the learned potential's vibrations, and are unsure by about 10 kJ/mol. ", "forms": [{"form": "[Ru(HO₂)₂(OH)₂(H₂O)₂]", "spin": "triplet", "shape": "octahedral", "donors": {"O of HO₂": 2, "OH": 2, "H₂O": 2}, "the_ligands'_movable_protons_are_on": {"O": 2}, "free_energy_kJ_per_mol": 0}, {"form": "[Ru(HO₂)₂(OH)₂(H₂O)₂]", "spin": "singlet", "shape": "octahedral", "donors": {"O of HO₂": 2, "OH": 2, "H₂O": 2}, "the_ligands'_movable_protons_are_on": {"O": 2}, "free_energy_kJ_per_mol": 15}]}, "its_clusters_with_outer_waters": [{"hydrogen_bonds_given_to_the_outer_waters": 6, "hydrogen_bonds_taken_from_them": 5, "ωB97M-V_charge_on_them_e": 0.14, "B3LYP-D4_bonds_to_the_centre_Å": {"O of HO₂": [1.928, 1.939], "OH": [1.929, 2.003], "H₂O": [2.1, 2.135]}, "ωB97M-V_chemical_potential_less_that_with_no_outer_waters_kJ_per_mol": -29.2}], "the_first_cluster's_B3LYP-D4_atoms_Å": "Ru 0.000 0.000 0.000; O -1.663 0.901 -0.374; O -2.833 0.081 -0.173; O 0.708 1.396 -1.144; O 2.119 1.412 -1.390; O -0.155 -1.214 -1.586; O 1.789 -1.015 0.424; O 0.191 1.021 1.626; O -1.023 -1.553 1.051; H -2.967 -0.265 -1.094; H 2.253 0.628 -2.004; H -0.165 -2.139 -1.292; H 2.697 -0.614 0.395; H 1.764 -1.603 1.237; H 1.103 1.045 2.016; H -0.867 -1.638 2.036; H -1.966 -1.325 0.924; O 4.402 -0.342 0.424; H 4.619 -0.689 -0.477; H 4.458 0.636 0.380; O 1.858 -2.484 2.616; H 2.647 -2.030 2.986; H 1.087 -2.185 3.144; O 3.823 2.362 0.505; H 3.169 2.156 -0.204; H 4.236 3.204 0.263; O 2.136 -0.744 -2.930; H 1.291 -1.026 -2.486; H 1.863 -0.418 -3.822; O 1.088 0.329 -5.234; H 1.634 1.010 -5.655; H 0.419 0.829 -4.696; O -0.588 -1.698 3.674; H -1.155 -2.305 4.174; H -0.883 -0.776 3.905; O -2.438 -0.591 -2.783; H -2.804 -1.296 -3.338; H -1.577 -0.943 -2.416; O -0.701 1.550 -3.568; H -0.203 1.539 -2.719; H -1.404 0.881 -3.433; O 4.119 -0.970 3.065; H 4.929 -1.090 3.583; H 4.402 -0.865 2.126; O -1.343 0.870 3.799; H -0.940 1.451 4.462; H -0.808 1.008 2.968; O 4.656 -1.425 -2.064; H 3.767 -1.216 -2.441; H 5.291 -1.023 -2.677; O 2.615 1.409 2.835; H 3.136 0.602 3.034; H 3.093 1.831 2.089"}], "run_times": ["a search by a learned potential (OrbMol-v2, with a cheap continuum), with single points and forces by B3LYP-D4 in C-PCM water in PySCF, 4 runs (16 to 19 atoms): 410 to 787 s each on 8 vCPUs (AMD EPYC).", "relaxation of the likeliest forms by B3LYP-D4 in C-PCM water, in PySCF, 4 runs (16 to 17 atoms): 382 to 1,300 s each on 8 vCPUs (AMD EPYC, Intel Xeon).", "a search by a learned potential (OrbMol-v2, with a cheap continuum), with single points by B3LYP-D4 in C-PCM water in PySCF, 2 runs (3 to 4 atoms): 18 to 24 s each on 8 vCPUs (AMD EPYC, Intel Xeon).", "relaxation of the likeliest forms by B3LYP-D4 in C-PCM water, in PySCF, 2 runs (3 to 4 atoms): 17 to 22 s each on 4 vCPUs (AMD EPYC).", "vibrations by B3LYP-D4 in C-PCM water, in PySCF, 2 runs (3 to 4 atoms): 5 to 9 s each on 4 vCPUs (AMD EPYC).", "def2-TZVPD single points in PySCF, in four functionals in SMD water, and in ωB97M-V also in C-PCM and a vacuum, 17 runs (3 to 17 atoms): 11 to 769 s each on 4 vCPUs (AMD EPYC).", "vibrations by B3LYP-D4 in C-PCM water, in PySCF, 6 runs (13 to 17 atoms): 111 to 424 s each on 16 vCPUs (AMD EPYC, Intel Xeon).", "a search of outer waters by a learned potential (OrbMol-v2, with a cheap continuum), 7 runs (40 to 53 atoms): 629 to 1,292 s each on 32 vCPUs (AMD EPYC).", "relaxation with outer waters by B3LYP-D4 in C-PCM water, in PySCF, 7 runs (40 to 53 atoms): 251 to 1,076 s each on 16 vCPUs (AMD EPYC, Intel Xeon).", "def2-TZVPD single points in PySCF, in three functionals in SMD water, 4 runs (49 to 53 atoms): 1,582 to 2,298 s each on 16 vCPUs (AMD EPYC).", "vibrations with outer waters by B3LYP-D4 in C-PCM water, in PySCF, 9 runs (40 to 53 atoms): 796 to 2,211 s each on 32 vCPUs (AMD EPYC).", "def2-TZVPD single points in PySCF, in three functionals in SMD water, 3 runs (40 atoms): 822 to 1,223 s each on 8 vCPUs (AMD EPYC)."]}